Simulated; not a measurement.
{"formula": "YMoB3", "space_group": "P2_1/m", "property": "orbital make-up of the electronic states", "method": {"name": "r²SCAN, with Löwdin's projections of the states", "program": "our DFT code", "known_error": "In our tests on 61 crystals, our DFT code and VASP agreed within 0.05 eV on a centre and 1 point on a share nine times in ten, but another choice of orbitals often changes a share by 10 to 60% of itself, and typically moves a centre by 0.1 eV, or by 0.3 for an early metal's d and 0.7 for a metal's p."}, "notes": ["Our DFT code projects the states on free atoms' orbitals, made orthogonal by Löwdin's method, and our own script averages over energy, so counts and shares are approximate.", "A shell's centre is the mean energy of the middle 80% of its filled states, over all its element's atoms, and its marks are the means around their 10% and 90% points. Its count includes its share of the bonds, so a formally empty shell has one too.", "Energies are from the Fermi level, and states are counted down to −17 eV. A shell may have gaps between its marks, so its centre is a mean and needn't be a level. Weight in a distant band can pull a mark far out, and the centre too.", "Densities of states are of both spins, and are converged to about 5%, except beside narrow peaks and in dips. Those at the Fermi level are averaged over about 0.1 eV, so beside a steep edge they take in its tail.", "The rest of the states lies in shells that aren't named, such as most elements' outer s, or in no orbital, as between the atoms. Most metals' empty p shells aren't projected on, so their neighbours' counts and shares take in part of that weight.", "The d shell of Y is wide enough to take in part of the neighbours' states, so its weight in the filled states and at the Fermi level can be too high."], "values": {"filled_shells": {"Y 4d": {"electrons_per_atom": 2.1, "centre_eV": -2.93, "lower_mark_eV": -8.7, "upper_mark_eV": -0.6}, "Mo 4d": {"electrons_per_atom": 5.1, "centre_eV": -3.29, "lower_mark_eV": -7.6, "upper_mark_eV": -0.8}, "B 2p": {"electrons_per_atom": 2.4, "centre_eV": -4.65, "lower_mark_eV": -9.1, "upper_mark_eV": -1.9}}, "states_at_the_fermi_level_per_eV_per_atom": 0.2, "mean_states_per_eV_per_atom_in_ranges_from_the_fermi_level": {"−1.5 to 0 eV": 0.31, "−0.3 to 0 eV": 0.23, "0 to 0.3 eV": 0.27, "0 to 1.5 eV": 0.32}, "shares_at_the_fermi_level_percent": {"Mo 4d": 49, "Y 4d": 26, "B 2p": 20, "the rest": 5}, "states_at_the_fermi_level_per_eV_per_atom_of_its_element": {"Y 4d": 0.27, "Mo 4d": 0.5, "B 2p": 0.067}}, "structure": {"cell": {"a": 5.433, "b": 3.162, "c": 6.852, "beta": 102.14}, "sites": [["Y", "2e", 0.1744, 0.25, 0.2096], ["Mo", "2e", 0.3123, 0.25, 0.7196], ["B", "2e", 0.581, 0.25, 0.0252], ["B", "2e", 0.5876, 0.25, 0.5039], ["B", "2e", 0.9163, 0.25, 0.5064]], "relaxed_in": "r²SCAN", "starting_structure": "a calculated one, made by putting other elements into a structure from the Materials Project or the Crystallography Open Database and relaxing it with the learned potential PET-OMat"}, "ground_state": {"method": "r²SCAN", "program": "our DFT code", "energy_above_hull_meV_per_atom": 0, "magnetic_order": "none"}, "notes_on_the_results": {"notes": ["Within 1.5 eV of the Fermi level the density of states, per eV and atom and averaged over about 0.1 eV, is highest (0.38) at −1.45 eV. Within 1.5 eV of the Fermi level it is lowest (0.20) at −0.05 eV."]}, "run_times": {"this_property": ["Our DFT code, r²SCAN single point with density of states (10 atoms, 462 k-points, 2,730-point k-mesh for the density of states): 27 s on 16 vCPUs (AMD EPYC)."]}}